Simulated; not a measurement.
{"formula": "Hf2TiIr2In3", "space_group": "Amm2", "property": "optical response and colour of a metal", "method": {"name": "r²SCAN", "program": "dft", "known_error": "In our tests on 21 metals, its reflectance near 633 nm missed the measured one by 4 percentage points in the median, but by 19 to 28 in copper, TiN and AuAl₂, and in an earlier test by 38 in VN."}, "notes": ["The spectrum is that of independent particles, without local fields or spin–orbit coupling. The free electrons' damping isn't calculated, but taken as 0.1 eV. The transitions between bands are smeared by 0.1 eV, and their lifetimes, which would smooth peaks and dips, are left out.", "A reflectance is a flat surface's at normal incidence, and the colour is that of its mirror reflection in daylight. They and ε are means over polarisations. The film is free-standing and has that mean ε, and the sunlight is AM1.5G. The sphere is far smaller than the wavelength, and a value for a range is a mean over photon energy.", "The lowest plasmon is taken as the first energy at which ε₁ rises through zero with an ε₂ under 2, or under 5 if that zero is sharp. The strongest peak of energy loss can lie far higher. Over 8 eV ε₁ often grazes zero, so the plasmon can be many eV wide, and another zero could have counted. Its energy hasn't been tested against measurement."], "structure": {"cell": {"a": 3.158, "b": 12.973, "c": 7.436}, "sites": [["Hf", "4d", 0, 0.2101, 0], ["Ti", "2a", 0, 0, 0.37], ["Ir", "4e", 0.5, 0.1625, 0.2933], ["In", "2b", 0.5, 0, 0.0274], ["In", "4e", 0.5, 0.1139, 0.673]], "relaxed_in": "r²SCAN", "starting_structure": "a calculated one from the Open Quantum Materials Database"}, "values": {"unscreened_plasma_energy_of_free_electrons_eV": 2.46, "least_unscreened_plasma_energy_over_polarisations_eV": 1.72, "polarisation_of_plasmon_and_onset": "along a", "lowest_plasmon_eV": 14.35, "interband_onset_eV": null, "reflectance_percent": {"450 nm": 55, "550 nm": 56, "633 nm": 59, "650 nm": 58}, "permittivity_at_633_nm": {"ε1": 1.5, "ε2": 29}, "interband_ε2": {"0.5 eV": 39, "0.75 eV": 56, "1 eV": 52, "1.25 eV": 44, "1.5 eV": 37, "2 eV": 28, "3 eV": 17, "5 eV": 12}, "colour_CIELAB": {"L*": 80, "a*": 1, "b*": 2, "C*": 3}, "sunlight_absorbed_by_an_opaque_piece_percent": 40, "daylight_through_a_10_nm_film_percent": 18, "width_of_hyperbolic_range_eV": 0.0, "absorption_of_a_small_sphere_in_water_um2_per_um3": {"400 to 700 nm": 12, "700 to 1350 nm": 3.5}, "mean_interband_ε2_from_800_to_2500_nm": 47}, "ground_state": {"method": "r²SCAN", "program": "dft", "energy_above_hull_meV_per_atom": 14, "magnetic_order": "none"}, "notes_on_the_results": {"notes": ["The free electrons' plasma energy is 2.46 eV (3.4 along a, 1.9 along b and 1.7 along c). The plasmon is given for light polarised along a, where the crystal conducts best. That polarisation's ε₁ first rises through zero at 0.44 eV, but with an ε₂ of 52 that is too damped to count as a plasmon. The lowest zero that is sharp, or has little loss, is the plasmon at 14.35 eV.", "Up to 8 eV, the mean ε₂ of the transitions between bands has a local peak of 58 at 0.8 eV. For light polarised along a, the ε₂ of the transitions between bands is already over 1 at 0.3 eV, the lowest energy that is looked at, so no onset is given. A clear window, in which it stays under 1 just above the plasmon, is looked for only where the plasmon lies under 5 eV.", "At 633 nm, by axis, ε is 3.2 + 28i along a, 4.2 + 27i along b and −3.0 + 31i along c. Depending on the polarisation, it reflects 57% along a, 56% along b and 62% along c, a contrast of 6 points.", "The absorption of a small sphere of it in water has no strong, clear peak between 0.5 and 5 eV, but rises to 47 μm² per μm³ by 5 eV. The sphere's plasmon needs ε₁ near −3.5 and a small ε₂.", "From 3.77 eV to 4.43 eV, ε₁ is negative for one polarisation and positive for another, and that is the widest of several such stretches. But to count as hyperbolic it has to be larger in size than ε₂ in both, and no such range is 0.05 eV wide. Within that stretch it comes nearest at 4.24 eV, where ε is 1.3 + 14i along a, −2.8 + 15i along b and −1.9 + 13i along c."]}, "run_times": {"this_property": ["r²SCAN single point with independent-particle optics (8 atoms, 420 k-points, 210-point k-mesh for the optics, 140 bands, k·p interpolation between the k-points): 2.3 min on 4 vCPUs (AMD EPYC)."]}}